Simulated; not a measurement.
{"title": "Later ligand exchange, on amorphous InGaZnO₄ with 6.9 OH per nm²: first SiH₂I₂ binds at O–H and loses I as HI; and in this step the grafted group loses I as HI to another O–H", "sort": "later ligand exchange", "process": "Steps of this sort occur in a precursor's half-cycle of atomic layer deposition. These molecules and this surface are one of many combinations that were calculated for comparison, and need not be a working process.", "equation": "O–H* + O–SiH₂I* → (O)₂SiH₂* + HI", "notation": "A star marks what is bound to the surface. The atoms before a grafted atom count the surface's hydrogens that its ligands have taken, and it may be bonded to more.", "surface": "amorphous InGaZnO₄ with 6.9 OH per nm², carrying the product of O–H* + SiH₂I₂ → O–SiH₂I* + HI. Its Si atom is bonded to one O of the face's own", "molecules": ["SiH₂I₂, diiodosilane", "HI, hydrogen iodide"], "series": [{"series": "on several surfaces: first SiH₂I₂ binds at X–H and loses I as HI; and in this step the grafted group loses I as HI to another X–H", "what_changes": "the surface", "here": "amorphous InGaZnO₄ with 6.9 OH per nm²"}, {"series": "on amorphous InGaZnO₄ with 6.9 OH per nm²: first SiH₂L₂ binds at O–H and loses L as HL; and in this step the grafted group loses L as HL to another O–H", "what_changes": "the ligand L", "here": "I"}, {"series": "on amorphous InGaZnO₄ with 6.9 OH per nm²: SiH₂I₂ loses one I after another, the first as it arrives from the gas", "what_changes": "the number of ligands already lost", "here": 1}], "method": {"slab": "The slab was cut from a glass that the learned potential PET-MAD-S 1.6 quenched from the melt, and that r²SCAN+rVV10 relaxed to zero stress. Its lower part is held, and carries three split water molecules. That potential placed the water, and annealed the slab, and r²SCAN+rVV10 then chose among several forms. This is one patch of 1.2 nm² of one glass, whose sites differ from each other and from other patches'. For this record DFT relaxed all but the 49 held atoms of the slab's 108 (Ga₁₂In₁₂Zn₁₂SiH₁₅O₅₅I), in a periodic cell of 10.83 by 10.76 Å at 88° (1.16 nm²) that is 27.5 Å high.", "dft": "Plane-wave PAW DFT in our DFT code, with a cutoff of 540 eV (around which the plane waves fade out), the Γ point alone, Gaussian smearing of 0.01 eV and a dipole correction. Each gas is one molecule in a box, at the same cutoff. Structures were converged on r²SCAN+rVV10's own forces, to 0.03 eV/Å unless a doubt says otherwise, by our optimiser, in which a learned potential only chooses the next point. Each energy is then a single point with a search for lower electronic states, magnetic ones included. The values in HSE06-D3(BJ), rev-vdW-DF2, RPBE and ωB97M-V are such single points on r²SCAN+rVV10's structures, and not those methods' own minima or saddles. RPBE has no dispersion term, so can put a state that dispersion binds, as it does a large adsorbed molecule, far too high.", "search": "Paths were searched with the potential PET-MAD (PET-MAD-S 1.6, learned from r²SCAN without spin), with D3(BJ) added. From 11 choices of reacting atoms it relaxed 224 poses with the bonds half made, tried to climb from 34 of them to saddles, and drove the bonds from 20 other starts, and found 25 paths, repeats included. The choices were of these sorts: at an OH bonded to one Ga and one In, with that group's own hydrogen; at an OH bonded to one In and one Zn, with that group's own hydrogen; at an OH bonded to two Zn, with that group's own hydrogen; at an OH bonded to one Ga, with that group's own hydrogen; at an OH bonded to one In and one Zn, with the proton of a neighbour, an OH bonded to two Zn; at an OH bonded to two Zn, with the proton of a neighbour, an OH bonded to one In and one Zn; at an OH bonded to one Ga and one In, with the proton of a neighbour, an OH bonded to one In and one Zn; at an O atom bonded to one Ga, one In and one Zn, with the proton of a neighbour, an OH bonded to two Zn; and 1 more. A second learned potential made 157 further searches for saddles. The path that is given began as the second potential's proposal. 8 of the lowest paths were then tried in DFT. The record gives one that runs downhill from the gas if there is one, and otherwise the lowest, preferring those without side reactions. Each saddle has a negative curvature in DFT, and was followed down on both sides. A lower path, or another reaction altogether, may exist.", "zero_point_terms": "They are harmonic, from the vibrations of 8 atoms at and around the reacting bonds, with all the others held. Each is for r²SCAN+rVV10's own states, and needn't suit a method whose value is between others.", "warnings": "The optimiser's points go through the program's interface for dynamics, which can warn of a trajectory's energy whenever the search jumps to an unrelated structure. A real change of electronic state at a given structure shows against its single point, and is then listed as a doubt."}, "known_errors": ["This sort of step missed our check against measurements. Against 4 measured apparent activation energies, of silanes with silica's OH and of water with Al–CH₃, with zero-point terms added, r²SCAN+rVV10 was off by 0.27 eV on average (31% of their mean size), and too low in 2. On the same structures the error was 0.26 eV (30%) in HSE06-D3(BJ), 0.28 eV (33%) in rev-vdW-DF2, 0.48 eV (56%) in RPBE. Of 5 differences over 0.3 eV between those cases, r²SCAN+rVV10 had the right sign in 3, and was off by 0.45 eV (55%) on average. One reference was measured in supercritical CO₂, and one is our slope through two measured rates. No barrier of a metal precursor, or on a nitride, was checked. As a rough test of energies, one molecule's ligand exchanges in r²SCAN+rVV10 released this share of a whole cycle's measured heat, which includes the film's condensation: 72% for Al₂O₃.", "In 97 random steps of this kind, searched with one potential, a second search with twice the tries found a path more than 0.1 eV lower, or one with no barrier, in 16, where barriers averaged 0.9 eV. Three slower ones hadn't ended, and neither search can find a mechanism that wasn't among its routes.", "On our structures, mostly of non-metals, VASP's single points repeated 133 of r²SCAN+rVV10's barriers to 0.008 eV on average (1% of their mean size), and 159 reaction energies to 0.012 eV (1%). A finer k-mesh moved such values by under 0.01 eV on average (under 1%), and by 0.17 eV at most.", "Energies are electronic ones, extrapolated to no smearing, with no zero-point, thermal or entropy terms and no spin–orbit coupling. They hold for this slab and coverage, and the slab's size wasn't varied for this case."], "doubts": ["Some of these results are doubtful; see the notes after them."], "reacting_bonds": {"site_and_mechanism": "at an OH bonded to one Ga, with that group's own hydrogen", "bonds_to_form": ["H101–I108", "Si105–O66"], "bonds_to_break": ["O66–H101", "Si105–I108"]}, "outcome": "Two saddles were found on the path. The path's largest rise is from intermediate 1 to the products apart.", "values": [{"quantity": "barrier", "definition": "The energy of saddle 2 less that of intermediate 1. It's the path's largest rise from a minimum to a later saddle. In rev-vdW-DF2 and RPBE, another of the path's saddles or minima gives a larger value, which is the one given.", "eV": {"r²SCAN+rVV10": 0.61, "HSE06-D3(BJ)": 0.59, "rev-vdW-DF2": 0.54, "RPBE": 0.74, "ωB97M-V": 0.55}, "agreement": "The slab's 4 methods with dispersion span 0.07 eV, or 11% of r²SCAN+rVV10's value.", "zero_point_term_to_add_eV": {"r²SCAN+rVV10": -0.12}}, {"quantity": "reverse barrier, out of an earlier well", "definition": "The energy of saddle 1 less that of intermediate 1. It's the largest such rise on the way back from the path's end. Intermediate 1 comes before the step's own change is complete, and from the path's end back to it the largest rise is only 0.03 eV in r²SCAN+rVV10.", "eV": {"r²SCAN+rVV10": 1.07, "HSE06-D3(BJ)": 1.04, "rev-vdW-DF2": 1.05, "RPBE": 1.0, "ωB97M-V": 1.1}, "agreement": "The slab's 4 methods with dispersion span 0.06 eV, or 6% of r²SCAN+rVV10's value.", "zero_point_term_to_add_eV": {"r²SCAN+rVV10": -0.01}}, {"quantity": "largest rise", "definition": "Each method's own largest rise from one state to a later one, between the reactants and the products, among the states that it calculated. In r²SCAN+rVV10 it's from intermediate 1 to the products apart.", "eV": {"r²SCAN+rVV10": 0.99, "HSE06-D3(BJ)": 1.08, "rev-vdW-DF2": 0.85, "RPBE": 0.74, "ωB97M-V": 0.95}, "agreement": "The slab's 4 methods with dispersion span 0.23 eV, or 23% of r²SCAN+rVV10's value.", "zero_point_term_to_add_eV": {"r²SCAN+rVV10": -0.15}}, {"quantity": "reaction energy", "definition": "The energy of the products apart less that of the surface before the step. It's negative where the step releases energy. The surface after was relaxed from this path's end, and may not be in its lowest form.", "eV": {"r²SCAN+rVV10": 0.35, "HSE06-D3(BJ)": 0.52, "rev-vdW-DF2": 0.34, "RPBE": 0.0, "ωB97M-V": 0.35}, "agreement": "The slab's 4 methods with dispersion agree on the sign, and span 0.18 eV, or 51% of r²SCAN+rVV10's value.", "zero_point_term_to_add_eV": {"r²SCAN+rVV10": -0.13}}, {"quantity": "reaction energy before anything leaves", "definition": "The energy of the path's end less that of the surface before the step.", "eV": {"r²SCAN+rVV10": -0.06, "HSE06-D3(BJ)": 0.01, "rev-vdW-DF2": -0.04, "RPBE": 0.01, "ωB97M-V": -0.08}, "agreement": "The slab's 4 methods with dispersion lie on both sides of zero, and span 0.09 eV.", "zero_point_term_to_add_eV": {"r²SCAN+rVV10": -0.09}}, {"quantity": "desorption energy of what leaves", "definition": "The energy of the products apart less that of the path's end. It includes the surface's relaxation afterwards, and no barrier to it was searched for.", "eV": {"r²SCAN+rVV10": 0.41, "HSE06-D3(BJ)": 0.51, "rev-vdW-DF2": 0.38, "RPBE": -0.02, "ωB97M-V": 0.42}, "agreement": "The slab's 4 methods with dispersion agree on the sign, and span 0.13 eV, or 32% of r²SCAN+rVV10's value.", "zero_point_term_to_add_eV": {"r²SCAN+rVV10": -0.04}}], "rate_constants": {"about": "log₁₀ of rates in s⁻¹ over one saddle at one site, by harmonic transition-state theory. Each takes its method's energies, and r²SCAN+rVV10's quantum vibrations of the atoms that the zero-point terms cover, with those under 50 cm⁻¹ raised to that. The spread is that of the methods with dispersion. It isn't the whole error, since tunnelling, other paths, anharmonic motion and the other atoms' entropy are left out. None is given where a barrier is too low for the theory, or from a molecule that the method binds by under 3kT. They haven't been checked against measurements, and aren't rates of growth or etching.", "tables": [{"of": "From intermediate 1 over saddle 2. In rev-vdW-DF2 and RPBE another saddle or minimum gives a larger rise, so there the step is probably slower. Another stretch of the step rises by more than this barrier, so the whole step can be slower.", "rates": [{"celsius": 100, "log10_per_second": {"r²SCAN+rVV10": 6.0, "HSE06-D3(BJ)": 6.3, "rev-vdW-DF2": 7.5, "RPBE": 10.6, "ωB97M-V": 6.8}, "spread_in_decades": 1.5}, {"celsius": 200, "log10_per_second": {"r²SCAN+rVV10": 7.5, "HSE06-D3(BJ)": 7.7, "rev-vdW-DF2": 8.7, "RPBE": 11.1, "ωB97M-V": 8.1}, "spread_in_decades": 1.2}, {"celsius": 300, "log10_per_second": {"r²SCAN+rVV10": 8.5, "HSE06-D3(BJ)": 8.6, "rev-vdW-DF2": 9.5, "RPBE": 11.4, "ωB97M-V": 9.0}, "spread_in_decades": 1.0}, {"celsius": 400, "log10_per_second": {"r²SCAN+rVV10": 9.2, "HSE06-D3(BJ)": 9.3, "rev-vdW-DF2": 10.0, "RPBE": 11.7, "ωB97M-V": 9.6}, "spread_in_decades": 0.8}]}, {"of": "Backwards from intermediate 1 over saddle 1.", "rates": [{"celsius": 100, "log10_per_second": {"r²SCAN+rVV10": -2.0, "HSE06-D3(BJ)": -1.5, "rev-vdW-DF2": -1.6, "RPBE": -1.0, "ωB97M-V": -2.3}, "spread_in_decades": 0.8}, {"celsius": 200, "log10_per_second": {"r²SCAN+rVV10": 1.1, "HSE06-D3(BJ)": 1.5, "rev-vdW-DF2": 1.4, "RPBE": null, "ωB97M-V": 0.9}, "spread_in_decades": 0.6}, {"celsius": 300, "log10_per_second": {"r²SCAN+rVV10": 3.2, "HSE06-D3(BJ)": 3.5, "rev-vdW-DF2": 3.4, "RPBE": null, "ωB97M-V": 3.0}, "spread_in_decades": 0.5}, {"celsius": 400, "log10_per_second": {"r²SCAN+rVV10": 4.6, "HSE06-D3(BJ)": 4.9, "rev-vdW-DF2": 4.8, "RPBE": null, "ωB97M-V": 4.4}, "spread_in_decades": 0.5}]}]}, "notes": ["A separate search over sites and conformers found no product of this equation alone that lies more than 0.05 eV below this path's.", "The first search's path had its top at +0.43 eV from the surface before the step in r²SCAN+rVV10, and a saddle at which none of the step's bonds was clearly changing. So the search was repeated from another seed. That gave a path whose saddles and end reach +0.43 eV, and whose last energy, with any further reactions, is +0.40 eV. It was less sound or not clearly better, so this record gives the first. The first's last energy is +0.35 eV."], "states": {"about": "All of these are r²SCAN+rVV10's, unless a key names another method. An atom's number is its place in the cell, and a bonded neighbour is any atom within about 1.3 times the sum of the covalent radii, which at a saddle can be a mere contact. Energies count from the surface before the step, with any arriving gas far away. An imaginary wavenumber is from DFT's curvature along a direction that the optimiser's model gave, so its size is a lower limit. Stiff vibrations are the harmonic ones above 1300 cm⁻¹, of the atoms around the reacting bonds alone. A slab's gap and edges are those of the whole thin slab at its k-points, surface states and underside included, so they aren't the material's own. Where a molecule has no bound empty level, its LUMO is a state of its box. The dipole is the whole cell's, and is positive where its positive end is on top.", "in_order": [{"state": "the surface before the step", "is": "a minimum", "energy_eV": 0.0, "lengths_Å": {"H101–I108": 5.29, "Si105–O66": 5.04, "O66–H101": 0.96, "Si105–I108": 2.49}, "stiff_vibrations_per_cm": [2234, 2250, 3809], "bonded_neighbours_Å": {"O66": "H101 0.96, Ga81 1.78", "H101": "O66 0.96", "Si105": "H106 1.48, H107 1.48, O97 1.61, I108 2.49", "I108": "Si105 2.49"}, "bader_charges_e": {"O66": -1.22, "H101": 0.57, "Si105": 2.83, "I108": -0.62}, "gap_eV": {"r²SCAN+rVV10": 1.91, "HSE06-D3(BJ)": 3.05}, "band_edges_from_the_vacuum_eV": {"r²SCAN+rVV10": {"highest_filled": -6.11, "lowest_empty": -4.21}, "HSE06-D3(BJ)": {"highest_filled": -6.94, "lowest_empty": -3.89}}, "dipole_e_Å": -0.5}, {"state": "the path's start", "is": "a minimum", "energy_eV": 0.22, "lengths_Å": {"H101–I108": 3.75, "Si105–O66": 3.3, "O66–H101": 0.96, "Si105–I108": 2.51}}, {"state": "saddle 1", "is": "a saddle", "energy_eV": 0.43, "lengths_Å": {"H101–I108": 2.77, "Si105–O66": 2.05, "O66–H101": 0.96, "Si105–I108": 2.68}, "angles_deg": {"O66–H101–I108": 100, "Si105–I108–H101": 57, "H101–O66–Si105": 113, "I108–Si105–O66": 80}, "imaginary_wavenumber_per_cm": 52, "stiff_vibrations_per_cm": [2124, 2217, 3764], "bonded_neighbours_Å": {"O66": "H101 0.96, Ga81 1.84, Si105 2.05", "H101": "O66 0.96", "Si105": "H107 1.48, H106 1.49, O97 1.62, O66 2.05, I108 2.68", "I108": "Si105 2.68"}, "bader_charges_e": {"O66": -1.32, "H101": 0.6, "Si105": 2.87, "I108": -0.59}, "gap_eV": {"r²SCAN+rVV10": 1.95, "HSE06-D3(BJ)": 3.05}, "dipole_e_Å": -0.48, "other_bonds_since_the_reactants": "Ga58–O67 formed"}, {"state": "intermediate 1", "is": "a minimum", "energy_eV": -0.64, "lengths_Å": {"H101–I108": 2.33, "Si105–O66": 1.72, "O66–H101": 1.01, "Si105–I108": 4.72}, "stiff_vibrations_per_cm": [2216, 2255, 2908], "bonded_neighbours_Å": {"O66": "H101 1.01, Si105 1.72, Ga81 1.91", "H101": "O66 1.01", "Si105": "H107 1.48, H106 1.48, O97 1.59, O66 1.72", "I108": "Ga70 2.95"}, "bader_charges_e": {"O66": -1.45, "H101": 0.6, "Si105": 3.08, "I108": -0.62}, "gap_eV": {"r²SCAN+rVV10": 1.92, "HSE06-D3(BJ)": 3.01}, "dipole_e_Å": -0.37, "other_bonds_since_the_reactants": "Ga70–I108 formed"}, {"state": "saddle 2", "is": "a saddle", "energy_eV": -0.02, "lengths_Å": {"H101–I108": 1.62, "Si105–O66": 1.63, "O66–H101": 2.89, "Si105–I108": 5.22}, "angles_deg": {"O66–H101–I108": 166, "Si105–I108–H101": 172, "H101–O66–Si105": 126, "I108–Si105–O66": 133}, "imaginary_wavenumber_per_cm": 21, "stiff_vibrations_per_cm": [2131, 2202, 2252], "bonded_neighbours_Å": {"O66": "Si105 1.63, Ga81 1.79", "H101": "I108 1.62", "Si105": "H107 1.48, H106 1.50, O97 1.63, O66 1.63", "I108": "H101 1.62"}, "bader_charges_e": {"O66": -1.51, "H101": -0.03, "Si105": 3.09, "I108": 0.07}, "gap_eV": {"r²SCAN+rVV10": 1.96, "HSE06-D3(BJ)": 3.11}, "dipole_e_Å": -0.38}, {"state": "the path's end", "is": "a minimum", "energy_eV": -0.06, "lengths_Å": {"H101–I108": 1.62, "Si105–O66": 1.63, "O66–H101": 4.09, "Si105–I108": 4.35}, "stiff_vibrations_per_cm": [2137, 2204, 2262], "bonded_neighbours_Å": {"O66": "Si105 1.63, Ga81 1.79", "H101": "I108 1.62", "Si105": "H107 1.48, H106 1.50, O66 1.63, O97 1.64", "I108": "H101 1.62"}, "bader_charges_e": {"O66": -1.51, "H101": -0.07, "Si105": 3.09, "I108": 0.1}, "gap_eV": {"r²SCAN+rVV10": 1.95, "HSE06-D3(BJ)": 3.1}, "dipole_e_Å": -0.37}, {"state": "the surface after the step", "is": "a minimum", "lengths_Å": {"Si105–O66": 1.63}, "stiff_vibrations_per_cm": [2109, 2210], "bonded_neighbours_Å": {"O66": "Si105 1.63, Ga81 1.79", "Si105": "H107 1.48, H106 1.50, O97 1.63, O66 1.63"}, "bader_charges_e": {"O66": -1.51, "Si105": 3.09}, "gap_eV": {"r²SCAN+rVV10": 1.96, "HSE06-D3(BJ)": 3.11}, "band_edges_from_the_vacuum_eV": {"r²SCAN+rVV10": {"highest_filled": -6.07, "lowest_empty": -4.11}, "HSE06-D3(BJ)": {"highest_filled": -6.88, "lowest_empty": -3.77}}, "dipole_e_Å": -0.42}, {"state": "the leaving gas", "is": "a molecule of HI", "lengths_Å": {"H101–I108": 1.61}, "stiff_vibrations_per_cm": [2319], "bonded_neighbours_Å": {"H101": "I108 1.61", "I108": "H101 1.61"}, "bader_charges_e": {"H101": -0.06, "I108": 0.06}, "homo_lumo_gap_eV": {"r²SCAN+rVV10": 5.61, "HSE06-D3(BJ)": 6.19}}]}, "structures": {"about": "Positions in Å of the reacting groups and the atoms that hold them, with the vacuum along +z. The slab is periodic in its plane, so two bonded atoms may be printed a cell apart. The minima and saddles are r²SCAN+rVV10's.", "the path's start": "O66 7.16 6.02 17.68; Ga81 8.53 6.34 16.58; O97 5.88 9.31 17.04; H101 7.46 15.89 18.06; Si105 5.54 8.77 18.51; H106 4.83 9.81 19.28; H107 6.71 8.25 19.26; I108 4.18 17.66 18.49", "saddle 1": "O66 7.00 6.40 17.36; Ga81 8.47 6.44 16.26; O97 6.75 8.93 17.25; H101 6.94 16.29 17.57; Si105 6.01 7.94 18.30; H106 4.95 8.86 18.80; H107 6.76 7.54 19.50; I108 4.29 16.97 17.98", "saddle 2": "O66 7.05 6.32 17.47; Ga81 8.46 6.41 16.38; O97 6.48 8.97 17.22; H101 7.09 14.30 18.29; Si105 6.08 7.56 17.92; H106 4.68 7.19 17.54; H107 6.16 7.74 19.39; I108 6.83 12.71 18.36", "the path's end": "O66 7.05 6.38 17.47; Ga81 8.46 6.42 16.39; O97 6.43 9.02 17.18; H101 6.65 13.40 18.97; Si105 6.06 7.60 17.91; H106 4.66 7.22 17.56; H107 6.15 7.82 19.38; I108 6.48 11.91 18.33"}, "notes_on_the_results": {"doubts": ["At saddle 2 none of the step's own bonds is clearly forming or breaking: each is either well beyond a bond's length or little changed by the unstable mode, in which I108 moves most. So it's either a very loose saddle or that of another motion on the way, such as a group's turning. Values that rest on it are this path's, and a better path may lie lower.", "The barrier counts from intermediate 1, in which a bond has already changed, and which lies 0.64 eV below the surface from which the reaction energy counts."]}, "run_times": ["search for the lowest product with the learned potential PET-MAD and D3(BJ), 2 runs (108 to 110 atoms): 314 to 647 s each on 16 vCPUs (AMD EPYC, Intel Xeon).", "first guesses at the step's saddles with the learned potential PET-MAD and D3(BJ), 3 runs (108 to 110 atoms): 358 to 667 s each on 16 vCPUs (AMD EPYC, Intel Xeon).", "relaxations with a learned potential, and not DFT, 2 runs (106 to 108 atoms): 18 to 40 s each on one shared H100.", "checks of the proposed structures with the learned potential PET-MAD and D3(BJ), 4 runs (108 to 110 atoms): 38 to 182 s each on 8 vCPUs (AMD EPYC).", "r²SCAN+rVV10 relaxation in our DFT code, with the learned potential PET-MAD choosing the steps, 12 runs (105 to 108 atoms): 46 to 124 s each on 16 vCPUs (AMD EPYC, Intel Xeon).", "r²SCAN+rVV10 single point in our DFT code, with a search for lower electronic states, 22 runs (105 to 108 atoms): 42 to 160 s each on 16 vCPUs (AMD EPYC, AMD EPYC 9755, Intel Xeon, Intel Xeon 6975P-C).", "r²SCAN+rVV10 relaxation of a molecule in our DFT code, with the learned potential PET-MAD choosing the steps, 3 runs (2 to 5 atoms): 15 to 40 s each on 8 vCPUs (AMD EPYC, Intel Xeon).", "r²SCAN+rVV10 single point of a molecule in our DFT code, with a search for lower electronic states, 3 runs (2 to 5 atoms): 14 to 25 s each on 8 vCPUs (AMD EPYC, AMD EPYC 9755).", "search for the step's paths with the learned potential PET-MAD and D3(BJ), 2 runs (108 atoms): 5,336 to 10,431 s each on 16 vCPUs (AMD EPYC, Intel Xeon).", "searches for saddles and their ends with a learned potential, and not DFT, 6 runs (108 atoms): 29 to 387 s each on one shared H100.", "turning groups about their bonds, with no energies, 2 runs: 2 s each on 4 vCPUs (Intel Xeon).", "r²SCAN+rVV10 search for saddles and their ends in our DFT code, with the learned potential PET-MAD choosing the steps, 2 runs (108 atoms): 1,430 to 2,240 s each on 16 vCPUs (AMD EPYC, Intel Xeon).", "rev-vdW-DF2 single point of a molecule in our DFT code, with a search for lower electronic states, 2 runs (2 atoms): 16 to 22 s each on 8 vCPUs (Intel Xeon).", "RPBE single point of a molecule in our DFT code, with a search for lower electronic states, 2 runs (2 atoms): 10 to 11 s each on 8 vCPUs (Intel Xeon).", "HSE06-D3(BJ) single point of a molecule in our DFT code, with a search for lower electronic states, 2 runs (2 atoms): 21 to 24 s each on 8 vCPUs (Intel Xeon).", "ωB97M-V single point of a molecule in our DFT code, with a search for lower electronic states, 2 runs (2 atoms): 67 to 76 s each on 8 vCPUs (Intel Xeon).", "rev-vdW-DF2 single point in our DFT code, with a search for lower electronic states, 2 runs (106 to 108 atoms): 46 to 76 s each on 16 vCPUs (AMD EPYC, Intel Xeon).", "RPBE single point in our DFT code, with a search for lower electronic states, 2 runs (106 to 108 atoms): 44 to 51 s each on 16 vCPUs (AMD EPYC, Intel Xeon 6975P-C).", "HSE06-D3(BJ) single point in our DFT code, with a search for lower electronic states, 2 runs (106 to 108 atoms): 17 to 18 s each on one H100.", "ωB97M-V single point in our DFT code, with a search for lower electronic states, 2 runs (106 to 108 atoms): 26 to 28 s each on one H100.", "rev-vdW-DF2 single points on 5 structures in our DFT code, with a search for lower electronic states, 2 runs (108 atoms): 239 to 255 s each on 16 vCPUs (AMD EPYC).", "RPBE single points on 5 structures in our DFT code, with a search for lower electronic states, 2 runs (108 atoms): 190 to 210 s each on 16 vCPUs (AMD EPYC, Intel Xeon).", "HSE06-D3(BJ) single points on 5 structures in our DFT code, with a search for lower electronic states, 2 runs (108 atoms): 74 to 84 s each on one H100.", "ωB97M-V single points on 5 structures in our DFT code, with a search for lower electronic states, 2 runs (108 atoms): 129 to 132 s each on one H100.", "r²SCAN+rVV10 force constants by finite differences in our DFT code, 11 runs (106 to 108 atoms): 315 to 1,105 s each on 16 vCPUs (AMD EPYC, Intel Xeon).", "r²SCAN+rVV10 force constants by finite differences in our DFT code, 2 runs (2 atoms): 38 to 41 s each on 8 vCPUs (AMD EPYC 9755, Intel Xeon)."]}